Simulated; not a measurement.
{"formula": "RbK2Cu3P2", "space_group": "R-3m", "property": "electric field gradients and quadrupole couplings", "method": {"name": "r²SCAN", "program": "dft", "known_error": "In our tests on 74 crystals, 83 quadrupole couplings of various elements lay typically 10% from the measured ones, and within 25% four times in five, though small ones can be far off."}, "notes": ["The gradients are for atoms at rest. Vzz is the tensor's principal value of largest size. A coupling is the size of eQVzz/h, for the isotope's tabulated quadrupole moment Q (Stone, IAEA, INDC(NDS)-0833, 2021).", "The remaining notes are on the crystal's structure and ground state.", "The gap in r²SCAN is typically 20 to 30% too narrow, by our tests."], "structure": {"cell": {"a": 5.714, "c": 20.111}, "sites": [["Rb", "3a", 0, 0, 0], ["K", "6c", 0, 0, 0.4089], ["Cu", "9d", 0.5, 0, 0.5], ["P", "6c", 0, 0, 0.2416]], "relaxed_in": "r²SCAN", "starting_structure": "a calculated one, made by putting other elements into a structure from the Materials Project or the Crystallography Open Database and relaxing it with the learned potential PET-OMat"}, "values": {"sites": {"Rb": {"Vzz_1e21_V_per_m2": -3.64, "asymmetry": 0.0, "isotope": "87Rb", "quadrupole_coupling_size_MHz": 11.8, "highest_NQR_line_MHz": 5.88}, "K": {"Vzz_1e21_V_per_m2": 0.85, "asymmetry": 0.0, "isotope": "39K", "quadrupole_coupling_size_MHz": 1.25, "highest_NQR_line_MHz": 0.623}, "Cu": {"Vzz_1e21_V_per_m2": -9.99, "asymmetry": 0.07, "Vzz_axis": "towards a neighbouring P", "isotope": "63Cu", "quadrupole_coupling_size_MHz": 53.2, "highest_NQR_line_MHz": 26.6}, "P": {"Vzz_1e21_V_per_m2": -0.113, "asymmetry": 0.0}}}, "ground_state": {"method": "r²SCAN", "program": "dft", "energy_above_hull_meV_per_atom": 0, "magnetic_order": "none"}, "notes_on_the_results": {"notes": ["Among the atoms of Cu, Vzz lies along 3 different directions.", "By Löwdin's projections, Cu's d orbitals hold 9.80 electrons, and dxy + dx²−y² − (dxz + dyz)/2 − dz² is +0.13, with z along the axis of Vzz. These counts move charge from anions to cations, so they compare only between sites with like neighbours, and to about 0.03 electron. A positive imbalance makes Vzz more positive, but uneven p orbitals, which aren't counted, often outweigh it."]}, "run_times": {"this_property": ["r²SCAN single point with electric field gradients (8 atoms, 245 k-points): 28 s on 4 vCPUs (Intel Xeon).", "r²SCAN single point (8 atoms, 245 k-points): 15 s on 4 vCPUs (Intel Xeon).", "Together these used 2.9 vCPU-minutes."]}}